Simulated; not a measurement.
{"formula": "Cu3TaSe2S2", "space_group": "Cmm2", "property": "band gap", "method": {"name": "HSE06, without phonons or spin–orbit coupling, but for the values that name the coupling", "program": "dft", "known_error": "In our tests on nine compounds of Cu with an early transition metal, HSE06 was usually too wide, by 0.3 eV on average, and in two such oxides of Ag it was within 0.25."}, "notes": ["The change that spin–orbit coupling makes to the gap is from HSE06 made self-consistent with it.", "Coordinates of k are in the reciprocal axes of the conventional cell."], "structure": {"cell": {"a": 7.772, "b": 8.015, "c": 5.574}, "sites": [["Cu", "2a", 0, 0, 0], ["Cu", "4c", 0.25, 0.25, 0.4826], ["Ta", "2a", 0, 0, 0.4961], ["Se", "4d", 0.258, 0, 0.7446], ["S", "4e", 0, 0.2335, 0.2534]], "relaxed_in": "r²SCAN", "starting_structure": "a calculated one from the Materials Project"}, "values": {"band_gap_eV": 2.6, "gap_type": "indirect", "valence_top_at": "zone-boundary point k = (0, 1, 0.5)", "conduction_bottom_at": "zone-boundary point k = (0, 0, 0.5)", "least_direct_gap_eV": 3.15, "least_direct_gap_at": "zone-boundary point k = (0, 0, 0.5)", "band_gap_with_spin_orbit_eV": 2.57, "least_direct_gap_with_spin_orbit_eV": 3.13}, "ground_state": {"method": "r²SCAN", "program": "dft", "energy_above_hull_meV_per_atom": 0, "band_gap_eV": 1.88, "band_gap_with_spin_orbit_eV": 1.85, "magnetic_order": "none"}, "run_times": {"this_property": ["HSE06 single point with band energies, 2 runs (8 atoms): 12 s (3×3×3 k-mesh, bands at 2 k-points) and 25 s (54 k-points, bands at 8 k-points) on 16 vCPUs (AMD EPYC).", "HSE06+SOC single point with band energies (8 atoms, 3×3×3 k-mesh, bands at 2 k-points): 90 s on 16 vCPUs (AMD EPYC).", "Together these used 34 vCPU-minutes."]}}